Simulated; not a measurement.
{"title": "Co-reactant's ligand exchange, on α-cristobalite SiO₂(101) with 4.9 single silanols per nm²: first Zr(MeCp)₂Me(OMe) binds at O–H and loses Me as CH₄; and in this step H₂O replaces the grafted group's OMe with OH, releasing MeOH", "sort": "co-reactant's ligand exchange", "process": "Steps of this sort occur in a co-reactant's half-cycle of atomic layer deposition. These molecules and this surface are one of many combinations that were calculated for comparison, and need not be a working process.", "equation": "O–Zr(MeCp)₂(OMe)* + H₂O → O–Zr(MeCp)₂(OH)* + MeOH", "notation": "A star marks what is bound to the surface. The atoms before a grafted atom count the surface's hydrogens that its ligands have taken, and it may be bonded to more. MeCp is methylcyclopentadienyl, Me is methyl and OMe is methoxo.", "surface": "α-cristobalite SiO₂(101) with 4.9 single silanols per nm², carrying the product of O–H* + Zr(MeCp)₂Me(OMe) → O–Zr(MeCp)₂(OMe)* + CH₄. Its Zr atom is bonded to one O of the face's own", "molecules": ["Zr(MeCp)₂Me(OMe), methoxo(methyl)bis(methylcyclopentadienyl)zirconium", "H₂O, water", "MeOH, methanol"], "series": [{"series": "on several surfaces: first Zr(MeCp)₂Me(OMe) binds at X–H and loses Me as CH₄; and in this step H₂O replaces the grafted group's OMe with OH, releasing MeOH", "what_changes": "the surface", "here": "α-cristobalite SiO₂(101) with 4.9 single silanols per nm²"}, {"series": "on α-cristobalite SiO₂(101) with 4.9 single silanols per nm²: first M(MeCp)₂Me(OMe) binds at O–H and loses Me as CH₄; and in this step H₂O replaces the grafted group's OMe with OH, releasing MeOH", "what_changes": "the central atom M", "here": "Zr"}, {"series": "on α-cristobalite SiO₂(101) with 4.9 single silanols per nm²: first Zr(MeCp)₂Me(OMe) binds at O–H and loses Me as CH₄; and in this step H₂O replaces the grafted group's L with OH, releasing HL", "what_changes": "which ligand L reacts", "here": "OMe"}, {"series": "on α-cristobalite SiO₂(101) with 4.9 single silanols per nm²: first Zr(MeCp)₂Me(OMe) binds at O–H and loses Me as CH₄; and in this step HY replaces the grafted group's OMe with Y, releasing MeOH", "what_changes": "the molecule HY", "here": "H₂O"}, {"series": "on α-cristobalite SiO₂(101) with 4.9 single silanols per nm²: first Zr(MeCp)₂Me(OMe) binds at O–H and loses Me as CH₄; and in this step H₂O replaces the grafted group's OMe with OH, releasing MeOH, with or without a helper, whose own adsorption counts in energies from the gas", "what_changes": "the helping molecule", "here": "none"}], "method": {"slab": "The slab was cut from the bulk crystal, with two sheets of tetrahedra. Its lowest layers are held at the bulk's places, and their cut bonds are capped with H. Its top was annealed with the learned potential PET-MAD-S 1.6, and r²SCAN+rVV10 then chose among several forms. The cell has r²SCAN+rVV10's own lattice constants. For this record DFT relaxed all but the 40 held atoms of the slab's 143 (ZrSi₃₂C₁₃H₃₂O₆₅), in a periodic cell of 12.86 by 12.86 Å at 99° (1.63 nm²) that is 27.5 Å high. Any DFT that went into making the slab beforehand, as for its lattice constants, was done in our DFT code, another plane-wave PAW code.", "dft": "Plane-wave PAW DFT in VASP 6.6.1, with a cutoff of 500 eV, the Γ point alone, Gaussian smearing of 0.01 eV and a dipole correction. Each gas is one molecule in a box, at the same cutoff. The PAW datasets are VASP's C_GW_new, H_GW, O_GW_new, Si and Zr_sv_GW, whose projectors are applied in real space on slabs. Structures were converged on r²SCAN+rVV10's own forces, to 0.03 eV/Å unless a doubt says otherwise, by our optimiser, in which a learned potential only chooses the next point. Each energy is then a single point from a fresh start, with its total moment held at a whole number. Where a closed shell on a slab had orbitals that polarise easily, or a narrow gap, a start with opposed moments was tried too, and a triplet if that won, if the gap was narrow or, in r²SCAN+rVV10, if one atom had filled and empty levels close together. A molecule with a small gap was tried at other total moments. Other methods began from r²SCAN+rVV10's moments, and on a slab kept an open shell's total. The lowest state is given, and that search can miss a lower one. The values in HSE06-D3(BJ), rev-vdW-DF2 and RPBE are such single points on r²SCAN+rVV10's structures, and not those methods' own minima or saddles. RPBE has no dispersion term, so can put a state that dispersion binds, as it does a large adsorbed molecule, far too high. Short launches in RPBE start each run, seed its spins, and print the charges of r²SCAN+rVV10's orbitals, which they then hold still. Their energies and forces, of which VASP can warn, aren't used.", "search": "Paths were searched with the potential PET-MAD (PET-MAD-S 1.6, learned from r²SCAN without spin), with D3(BJ) added. From 3 choices of reacting atoms it relaxed 216 poses with the bonds half made, tried to climb from 32 of them to saddles, and drove the bonds from 20 other starts, and found 49 paths, repeats included. The choices were of these sorts: at the grafted Zr, with the molecule's hydrogen going straight to the OMe; at the grafted Zr, with the molecule's proton passed on by an OH bonded to one Si. A second learned potential made 153 further searches for saddles and relaxed 200 poses of the adsorbed gas. 11 of the lowest paths were then tried in DFT. The record gives one that runs downhill from the gas if there is one, and otherwise the lowest, preferring those without side reactions. Each saddle has a negative curvature in DFT, and was followed down on both sides. A lower path, or another reaction altogether, may exist. Any barrier between the gas and the path's start wasn't searched for in DFT.", "clusters": "A value “on a cluster” is the slab's in HSE06-D3(BJ), plus the named method's less HSE06-D3(BJ)'s on C11H16O3Zr, which is cut from each structure around the reacting atoms, with H on its 3 cut bonds. A gas is its own cluster. Those runs are PySCF's, all-electron and scalar-relativistic (X2C), with density fitting and no counterpoise correction. The functionals are in x2c-TZVPPall with added diffuse functions, and the VV10 and rVV10 terms are evaluated on densities that were converged without them. Whatever the cluster leaves out, such as most of a molecule's binding by dispersion, stays the hybrid's. In six other cases, ωB97M-V's values on a cluster lay a mean 0.07 eV (6%) from its values on the whole slab in our DFT code, mostly binding more, and 0.19 eV (25%) for one adsorption.", "zero_point_terms": "They are harmonic, from the vibrations of 9 atoms at and around the reacting bonds, with all the others held. Each is for r²SCAN+rVV10's own states, and needn't suit a method whose value is between others. DFT's are from central differences of 0.03 Å, which soften the turning of an X–H, so that a free H₂'s or HF's reads up to about 200i cm⁻¹. "}, "known_errors": ["This sort of step missed our check against measurements. Against 4 measured apparent activation energies, of silanes with silica's OH and of water with Al–CH₃, with zero-point terms added, r²SCAN+rVV10 was off by 0.27 eV on average (31% of their mean size), and too low in 2. On the same structures the error was 0.26 eV (30%) in HSE06-D3(BJ), 0.28 eV (33%) in rev-vdW-DF2, 0.48 eV (56%) in RPBE. Of 5 differences over 0.3 eV between those cases, r²SCAN+rVV10 had the right sign in 3, and was off by 0.45 eV (55%) on average. One reference was measured in supercritical CO₂, and one is our slope through two measured rates. No barrier of a metal precursor, or on a nitride, was checked. As a rough test of energies, one molecule's ligand exchanges in r²SCAN+rVV10 released this share of a whole cycle's measured heat, which includes the film's condensation: 72% for Al₂O₃. These checks, and any counts of repeated searches, are from calculations in our DFT code, another code. On our DFT code's structures for 81 cases, VASP's barriers and energies differed from that code's by a mean 0.016 eV in r²SCAN+rVV10 (1.4% of their mean size), by 0.009 eV or less in HSE06-D3(BJ) and RPBE (under 1%), and by 0.031 eV in rev-vdW-DF2 (3%). In the 38 quickest of 64 cases that were repeated whole, r²SCAN+rVV10's values differed by a median 0.013 eV (1%). But three of those searches ended with another path or site, and had values up to fourfold, or 1.5 eV, apart.", "In 97 random steps of this kind, searched with one potential, a second search with twice the tries found a path more than 0.1 eV lower, or one with no barrier, in 16, where barriers averaged 0.9 eV. Three slower ones hadn't ended, and neither search can find a mechanism that wasn't among its routes.", "In our DFT code, a finer k-mesh moved barriers and reaction energies by under 0.01 eV on average (under 1%), and by 0.17 eV at most.", "Energies are electronic ones, extrapolated to no smearing, with no zero-point, thermal or entropy terms and no spin–orbit coupling. They hold for this slab and coverage, and the slab's size wasn't varied for this case."], "reacting_bonds": {"site_and_mechanism": "at the grafted Zr, with the molecule's hydrogen going straight to the OMe", "bonds_to_form": ["H145–O140", "Zr112–O144"], "bonds_to_break": ["O144–H145"], "bonds_free_to_break_or_stay": ["Zr112–O140"]}, "outcome": "One saddle was found on the path. The path's largest rise is from the adsorbed complex to the products apart.", "values": [{"quantity": "barrier", "definition": "The energy of the saddle less that of the adsorbed complex. The path itself starts 0.32 eV above the latter, and no barrier between those two was calculated.", "eV": {"r²SCAN+rVV10": 0.55, "HSE06-D3(BJ)": 0.67, "rev-vdW-DF2": 0.57, "ωB97M-V on a cluster": null}, "zero_point_term_to_add_eV": {"r²SCAN+rVV10": -0.09}}, {"quantity": "saddle's energy from the gas", "definition": "The energy of the saddle less that of the reactants apart. It's negative where the saddle lies below the gas's level.", "eV": {"r²SCAN+rVV10": 0.03, "HSE06-D3(BJ)": 0.18, "rev-vdW-DF2": 0.08, "RPBE": 0.51, "ωB97M-V on a cluster": null}, "agreement": "The slab's 3 methods with dispersion agree on the sign, and span 0.15 eV.", "zero_point_term_to_add_eV": {"r²SCAN+rVV10": 0.02}}, {"quantity": "reverse barrier", "definition": "The energy of the saddle less that of the path's end.", "eV": null}, {"quantity": "largest rise", "definition": "Each method's own largest rise from one state to a later one, between the reactants and the products, among the states that it calculated. In r²SCAN+rVV10 it's from the adsorbed complex to the products apart.", "eV": null}, {"quantity": "adsorption energy", "definition": "The energy of the adsorbed complex less that of the reactants apart. It's negative where the gas binds, before it reacts. Only places near the reacting sites were searched.", "eV": {"r²SCAN+rVV10": -0.52, "HSE06-D3(BJ)": -0.49, "rev-vdW-DF2": -0.5, "RPBE": -0.17, "ωB97M-V on a cluster": -0.46}, "agreement": "The slab's 3 methods with dispersion agree on the sign, and span 0.03 eV, or 6% of r²SCAN+rVV10's value. RPBE, without dispersion, has the same sign as r²SCAN+rVV10.", "zero_point_term_to_add_eV": {"r²SCAN+rVV10": 0.11}}, {"quantity": "reaction energy", "definition": "The energy of the products apart less that of the reactants apart. It's negative where the step releases energy. The surface after was relaxed from this path's end, and may not be in its lowest form.", "eV": {"r²SCAN+rVV10": 0.16, "HSE06-D3(BJ)": 0.14, "rev-vdW-DF2": 0.17, "RPBE": -0.17, "ωB97M-V on a cluster": null}, "agreement": "The slab's 3 methods with dispersion agree on the sign, and span 0.03 eV, or 19% of r²SCAN+rVV10's value. RPBE, without dispersion, has the opposite sign to r²SCAN+rVV10.", "zero_point_term_to_add_eV": {"r²SCAN+rVV10": 0.05}}, {"quantity": "reaction energy to the lowest product found", "definition": "The same equation's energy, to the lowest product of a separate search over sites and conformers, which a learned potential proposed and DFT relaxed. No path to that product was calculated. This case's series take this value. Its route or site, before it relaxed: at the grafted Zr, with the molecule's proton passed on by an OH bonded to one Si. In it O106 is bonded to H145 and Si82; O144 is bonded to H146 and Zr112; H145 is bonded to O106.", "eV": {"r²SCAN+rVV10": -0.05, "HSE06-D3(BJ)": -0.08, "rev-vdW-DF2": -0.05, "RPBE": -0.41}, "agreement": "The slab's 3 methods with dispersion agree on the sign, and span 0.03 eV. RPBE, without dispersion, has the same sign as r²SCAN+rVV10."}, {"quantity": "reaction energy before anything leaves", "definition": "The energy of the path's end less that of the reactants apart.", "eV": null}, {"quantity": "desorption energy of what leaves", "definition": "The energy of the products apart less that of the path's end. It includes the surface's relaxation afterwards, and no barrier to it was searched for.", "eV": null}], "rate_constants": {"about": "log₁₀ of rates in s⁻¹ over one saddle at one site, by harmonic transition-state theory. Each takes its method's energies, and r²SCAN+rVV10's quantum vibrations of the atoms that the zero-point terms cover, with those under 50 cm⁻¹ raised to that. The spread is that of the methods with dispersion. It isn't the whole error, since tunnelling, other paths, anharmonic motion and the other atoms' entropy are left out. None is given where a barrier is too low for the theory, or from a molecule that the method binds by under 3kT. They haven't been checked against measurements, and aren't rates of growth or etching.", "tables": [{"of": "From the gas over the saddle. It's for a free site and an ideal gas at 1 Torr, and holds while adsorbed molecules mostly desorb again. None is given where they would mostly fill the site. The products lie above this saddle, so the whole step can be far slower.", "rates": [{"celsius": 100, "log10_per_second": {"r²SCAN+rVV10": 1.7, "HSE06-D3(BJ)": -0.3, "rev-vdW-DF2": 1.1, "RPBE": -4.8}, "spread_in_decades": 2.0}, {"celsius": 200, "log10_per_second": {"r²SCAN+rVV10": 1.7, "HSE06-D3(BJ)": 0.1, "rev-vdW-DF2": 1.3, "RPBE": -3.4}, "spread_in_decades": 1.6}, {"celsius": 300, "log10_per_second": {"r²SCAN+rVV10": 1.8, "HSE06-D3(BJ)": 0.5, "rev-vdW-DF2": 1.4, "RPBE": -2.4}, "spread_in_decades": 1.3}, {"celsius": 400, "log10_per_second": {"r²SCAN+rVV10": 1.8, "HSE06-D3(BJ)": 0.7, "rev-vdW-DF2": 1.5, "RPBE": -1.8}, "spread_in_decades": 1.1}]}, {"of": "From the adsorbed complex over the saddle. The molecule can desorb instead, so this doesn't rank gases by how readily they react. The products lie above this saddle, so the whole step can be far slower.", "rates": [{"celsius": 100, "log10_per_second": {"r²SCAN+rVV10": 6.1, "HSE06-D3(BJ)": 4.5, "rev-vdW-DF2": 5.8, "RPBE": null}, "spread_in_decades": 1.6}, {"celsius": 200, "log10_per_second": {"r²SCAN+rVV10": 7.4, "HSE06-D3(BJ)": 6.1, "rev-vdW-DF2": 7.2, "RPBE": null}, "spread_in_decades": 1.3}, {"celsius": 300, "log10_per_second": {"r²SCAN+rVV10": 8.2, "HSE06-D3(BJ)": 7.2, "rev-vdW-DF2": 8.0, "RPBE": null}, "spread_in_decades": 1.0}, {"celsius": 400, "log10_per_second": {"r²SCAN+rVV10": 8.8, "HSE06-D3(BJ)": 7.9, "rev-vdW-DF2": 8.7, "RPBE": null}, "spread_in_decades": 0.9}]}]}, "notes": ["The first path began above the adsorbed complex, and had its top at +0.26 eV from the reactants apart in r²SCAN+rVV10. So the potential also drove the step's bonds from that complex, and DFT tried the lowest of those paths. This record gives the second path. The first's last energy is +0.03 eV.", "ωB97M-V on a cluster gave no energy for the saddle, the path's end, the surface after the step and the leaving gas. That calculation wasn't run.", "HSE06-D3(BJ)'s exact exchange is on VASP's coarser grid (PRECFOCK = Fast). "], "states": {"about": "All of these are r²SCAN+rVV10's, unless a key names another method. An atom's number is its place in the cell, and a bonded neighbour is any atom within about 1.3 times the sum of the covalent radii, which at a saddle can be a mere contact. Energies count from the surface before the step, with any arriving gas far away. An imaginary wavenumber is from DFT's curvature along a direction that the optimiser's model gave, so its size is roughly a lower limit. Stiff vibrations are the harmonic ones above 1300 cm⁻¹, of the atoms around the reacting bonds alone. A slab's gap and edges are those of the whole thin slab at its k-points, surface states and underside included, so they aren't the material's own. Where a molecule has no bound empty level, its LUMO is a state of its box. The dipole is the whole cell's, and is positive where its positive end is on top. Bader's charges are from VASP's smooth valence density, in basins that critic2 found, and in tests lay up to 0.23 e from those of our DFT code (about 6% of Si's, and 10% of H's). Bader's charges are left out where their basins were doubtful, and on a slab with covalent bonds between like atoms, where their signs can mislead. Hirshfeld's are on another scale, and are usually several times smaller. ", "in_order": [{"state": "the surface before the step", "is": "a minimum", "lengths_Å": {"Zr112–O140": 2.06}, "stiff_vibrations_per_cm": [1468, 1481, 1487, 2980, 3050, 3065], "bonded_neighbours_Å": {"Zr112": "O105 2.01, O140 2.06, 10 C at 2.50 to 2.63", "O140": "C139 1.42, Zr112 2.06"}, "hirshfeld_charges_e": {"O140": -0.28}, "gap_eV": {"r²SCAN+rVV10": 3.79, "HSE06-D3(BJ)": 4.61}, "band_edges_from_the_vacuum_eV": {"r²SCAN+rVV10": {"highest_filled": -5.47, "lowest_empty": -1.69}, "HSE06-D3(BJ)": {"highest_filled": -5.89, "lowest_empty": -1.28}}, "dipole_e_Å": 0.67}, {"state": "the arriving gas", "is": "a molecule of H₂O", "lengths_Å": {"O144–H145": 0.96}, "stiff_vibrations_per_cm": [1629, 3778, 3882], "bonded_neighbours_Å": {"O144": "H145 0.96, H146 0.96", "H145": "O144 0.96"}, "bader_charges_e": {"O144": -1.25, "H145": 0.62}, "hirshfeld_charges_e": {"O144": -0.31, "H145": 0.15}, "homo_lumo_gap_eV": {"r²SCAN+rVV10": 7.19, "HSE06-D3(BJ)": 7.95}}, {"state": "the adsorbed complex", "is": "a minimum off the path, the lowest that was found with the gas whole, which may lie at another site", "energy_eV": -0.52, "lengths_Å": {"O144–H145": 0.98, "O144–H102": 1.61, "H145–O105": 1.78}, "bonded_neighbours_Å": {"H102": "O98 1.01", "O105": "Si81 1.60, Zr112 2.10", "O144": "H146 0.97, H145 0.98", "H145": "O144 0.98"}, "hirshfeld_charges_e": {"H102": 0.11, "O105": -0.39, "H145": 0.11}, "gap_eV": {"r²SCAN+rVV10": 3.94, "HSE06-D3(BJ)": 4.78}, "dipole_e_Å": 0.4}, {"state": "the path's start", "is": "a minimum", "energy_eV": -0.2, "lengths_Å": {"H145–O140": 1.76, "Zr112–O144": 2.53, "O144–H145": 0.98, "Zr112–O140": 2.09}}, {"state": "the saddle", "is": "a saddle", "energy_eV": 0.03, "lengths_Å": {"H145–O140": 1.16, "Zr112–O144": 2.29, "O144–H145": 1.24, "Zr112–O140": 2.27}, "angles_deg": {"O144–H145–O140": 143, "Zr112–O140–H145": 80, "H145–O144–Zr112": 77, "O140–Zr112–O144": 60}, "imaginary_wavenumber_per_cm": 417, "bonded_neighbours_Å": {"Zr112": "O105 2.03, O140 2.27, O144 2.29, H145 2.36, 10 C at 2.51 to 2.64", "O140": "H145 1.16, C139 1.41, Zr112 2.27", "O144": "H146 0.97, H145 1.24, Zr112 2.29", "H145": "O140 1.16, O144 1.24, Zr112 2.36"}, "hirshfeld_charges_e": {"O144": -0.29, "H145": 0.09}, "gap_eV": {"r²SCAN+rVV10": 4.16, "HSE06-D3(BJ)": 5.01}, "dipole_e_Å": 0.77}, {"state": "the path's end", "is": "a minimum", "energy_eV": -0.06, "lengths_Å": {"H145–O140": 0.99, "Zr112–O144": 2.12, "O144–H145": 1.72, "Zr112–O140": 2.46}, "stiff_vibrations_per_cm": [1459, 1485, 1495, 3006, 3076, 3103, 3353, 3644], "bonded_neighbours_Å": {"Zr112": "O105 2.03, O144 2.12, O140 2.46, 10 C at 2.52 to 2.65", "O140": "H145 0.99, C139 1.42, Zr112 2.46", "O144": "H146 0.97, Zr112 2.12", "H145": "O140 0.99"}, "hirshfeld_charges_e": {"O140": -0.18, "O144": -0.35, "H145": 0.12}, "gap_eV": {"r²SCAN+rVV10": 4.08, "HSE06-D3(BJ)": 4.9}, "dipole_e_Å": 0.94}, {"state": "the surface after the step", "is": "a minimum", "lengths_Å": {"Zr112–O144": 2.03}, "stiff_vibrations_per_cm": [3715], "bonded_neighbours_Å": {"Zr112": "O105 1.99, O144 2.03, 10 C at 2.52 to 2.59", "O144": "H146 0.97, Zr112 2.03"}, "hirshfeld_charges_e": {"O144": -0.35}, "gap_eV": {"r²SCAN+rVV10": 4.15, "HSE06-D3(BJ)": 4.97}, "band_edges_from_the_vacuum_eV": {"r²SCAN+rVV10": {"highest_filled": -5.76, "lowest_empty": -1.61}, "HSE06-D3(BJ)": {"highest_filled": -6.19, "lowest_empty": -1.21}}}, {"state": "the leaving gas", "is": "a molecule of CH₄O", "lengths_Å": {"H145–O140": 0.96}, "stiff_vibrations_per_cm": [1365, 1464, 1487, 1501, 2984, 3040, 3109, 3801], "bonded_neighbours_Å": {"O140": "H145 0.96, C139 1.42", "H145": "O140 0.96"}, "bader_charges_e": {"O140": -1.17, "H145": 0.61}, "hirshfeld_charges_e": {"O140": -0.24, "H145": 0.16}, "homo_lumo_gap_eV": {"r²SCAN+rVV10": 6.36, "HSE06-D3(BJ)": 7.05}}]}, "structures": {"about": "Positions in Å of the reacting groups and the atoms that hold them, with the vacuum along +z. The slab is periodic in its plane, so two bonded atoms may be printed a cell apart. The minima and saddles are r²SCAN+rVV10's.", "the path's start": "Zr112 4.89 11.73 16.28; C139 3.86 10.43 19.03; O140 4.11 10.37 17.66; H141 2.86 10.85 19.24; H142 4.59 11.06 19.56; H143 3.90 9.43 19.47; O144 3.41 9.88 15.37; H145 3.39 9.53 16.29; H146 3.91 9.27 14.80", "the saddle": "Zr112 4.76 11.59 16.22; C139 3.20 9.91 18.89; O140 3.87 10.09 17.66; H141 2.13 9.73 18.73; H142 3.31 10.80 19.52; H143 3.61 9.05 19.43; O144 3.35 9.95 15.46; H145 3.42 9.71 16.67; H146 3.81 9.32 14.87", "the path's end": "Zr112 4.61 11.45 16.20; C139 2.79 10.14 19.18; O140 3.45 10.14 17.93; H141 1.81 10.63 19.13; H142 3.42 10.68 19.89; H143 2.67 9.11 19.55; O144 3.28 9.94 15.54; H145 2.99 9.65 17.21; H146 3.66 9.32 14.89"}, "run_times": ["search for the lowest product with the learned potential PET-MAD and D3(BJ), 2 runs (146 to 148 atoms): 586 to 922 s each on 16 vCPUs (AMD EPYC).", "first guesses at the step's saddles with the learned potential PET-MAD and D3(BJ), 2 runs (146 to 148 atoms): 630 to 817 s each on 16 vCPUs (AMD EPYC).", "relaxations with a learned potential, and not DFT, 3 runs (140 to 146 atoms): 32 to 66 s each on one shared H100.", "checks of the proposed structures with the learned potential PET-MAD and D3(BJ), 3 runs (146 to 148 atoms): 80 to 382 s each on 8 vCPUs (AMD EPYC, Intel Xeon).", "search for the step's paths with the learned potential PET-MAD and D3(BJ) (146 atoms): 6,898 s on 16 vCPUs (AMD EPYC).", "searches for saddles and their ends with a learned potential, and not DFT, 3 runs (146 atoms): 29 to 298 s each on one shared H100.", "search for paths from the adsorbed complex with the learned potential PET-MAD and D3(BJ) (146 atoms): 1,744 s on 8 vCPUs (AMD EPYC).", "single points of a molecule or a capped cluster in HSE06-D3(BJ), ωB97M-V, r²SCAN+rVV10, in a triple-zeta basis, in PySCF, 2 runs (28 to 31 atoms): 329 to 369 s each on 16 vCPUs (AMD EPYC).", "single points of a molecule or a capped cluster in HSE06-D3(BJ), ωB97M-V, r²SCAN+rVV10, in a triple-zeta basis, in PySCF (3 atoms): 15 s on 8 vCPUs (AMD EPYC)."]}